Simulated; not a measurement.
{"material": "amorphous SiO₂/largely crystalline HfO₂ with an oxide layer of 50% Be and 50% Ce", "family": "dipole layers between amorphous silica and largely crystalline hafnia", "design": {"dopant": "Be", "codopant": "Ce", "share": 50}, "added_cations_1e14_per_cm2": {"Be": 3.63, "Ce": 3.63}, "method": "Learned potentials made this structure. NEP89 quenched the two films, and PET-MAD relaxed them, and then, with every mass set to 25 u, melted the middle of the stack at 5000 K, held it at 3200 K for 4.5 ps, cooled it to 1400 K in 9 ps and then to 100 K, and relaxed it. r²SCAN at 500 eV (PAW, Γ point, dipole correction) then relaxed it for up to 12 steps, towards 0.12 eV/Å. Atoms tagged 0 stayed where the potentials put them, and those tagged 2 moved as one body. The undoped stacks' and crystalline oxides' values were calculated beforehand in the DFT code, with the same PAW files. A threshold shift is the vacuum step of a blank, which is the same stack with a layer of HfO₂, less this stack's.", "check_against_measurements": "This method missed its check: for six elements, differences between mean shifts were 0.32 V off, where 0.25 was allowed and predicting no change gives 0.44. That supports a large change's direction, and not its size. The other quantities are unchecked. No measured shift was compared for Be. No measured shift was compared for Ce.", "limits": "There is no silicon channel, gate metal or fixed charge, and the layer was put at the interface by hand. The potentials have no explicit long-range electrostatics. PET-MAD's energies favour large dipoles more than r²SCAN's do, so it probably exaggerates differences between layers. The slab's free faces can set its gap. The melt's height is fixed by an assumed volume for each oxide, which the added thickness mostly repeats.", "note": "This is one small glass. Its step scatters from glass to glass by 0.6 to 1.2 V, depending on the layer, so only the mean of many is a prediction. A state's shares are as the DFT code divides it among the atoms, and another division would give other shares.", "zero_of_the_shifts": "The blank only adds HfO₂ to HfO₂, which should shift nothing, yet its vacuum step lies 0.26 ± 0.05 V from that of the stack with no layer, for an unknown cause. So the zero of these shifts is unsure by about that much, and those from the blank were mostly more negative than the measured ones.", "threshold_shift_of_all_cells_V": {"mean": -0.338, "standard_error": 0.061, "cells": 125, "mean_from_the_stack_with_no_layer": -0.088}, "r2SCAN": {"vacuum_step_hafnia_less_silica_eV": -1.342, "slab_gap_eV": 1.279, "highest_filled_state_shares": {"Si": 0.0, "O": 0.96, "Hf": 0.03, "Be": 0.0, "Ce": 0.0}, "lowest_empty_state_shares": {"Si": 0.0, "O": 0.03, "Hf": 0.0, "Be": 0.0, "Ce": 0.97}, "threshold_shift_V": -0.8, "largest_force_left_eV_per_angstrom": 0.094, "dopants": {"Be": {"effective_coordination_number": 3.07, "oxygen_bond_angstrom": 1.548, "share_of_its_oxygens_on_Si": 0.75, "share_of_its_oxygens_on_Hf": 0.33}, "Ce": {"effective_coordination_number": 4.12, "oxygen_bond_angstrom": 2.174, "share_of_its_oxygens_on_Si": 0.71, "share_of_its_oxygens_on_Hf": 0.29}}, "Si_O_Si_bridges": 35, "oxygens_on_one_Si": 26, "O_O_bonds": 0}, "structure_from_the_learned_potentials": {"cell_angstrom": [10.5, 10.5, 29.0], "elements": "Si Si O O O Si O Si Si O O Si O O Si O O O O O O Si O O Si Si Si Si O O O Si O O O O Si O Si O O O O O Si O O O Si O O Si O Si O O Si O O O Si O Si O O O O O Si O Si O Hf O Hf O O O O O O O O O Hf Hf Hf Hf O O O O O O O Hf Hf Hf O O O O O Hf Hf O O O O Hf O Hf O O O Hf O Hf Hf O Hf O O Hf O O O O Hf Hf Hf O Hf O O O O O Hf O Hf O O O O Be Be Be Ce Be O Ce O O O O O O Ce Ce O O O O", "tags": "11010011101110000100101101000010011000100000001101111100010111110011101111111111112121212122211211222122222122221212212212121221212111212111122211111111111111111111", "positions_angstrom": [[9.24, 6.583, 12.017], [5.72, 7.519, 9.701], [6.332, 1.3, 5.38], [0.339, 2.806, 14.92], [5.314, 8.679, 8.588], [4.929, 1.329, 6.234], [5.982, 1.865, 12.88], [7.902, 4.166, 10.75], [1.734, 0.006, 15.799], [9.841, 3.925, 7.107], [6.361, 3.77, 11.043], [5.756, 10.011, 17.242], [1.082, 3.494, 11.68], [1.359, 10.039, 5.627], [8.41, 9.022, 7.574], [3.289, 8.158, 5.807], [5.456, 6.79, 6.603], [8.14, 5.714, 11.213], [3.045, 9.826, 7.82], [9.927, 9.384, 7.145], [4.448, 6.611, 10.203], [8.284, 3.799, 7.569], [2.857, 2.287, 10.077], [0.288, 6.184, 15.459], [10.483, 0.13, 6.272], [5.719, 7.737, 15.225], [7.74, 1.018, 6.155], [6.879, 6.454, 7.298], [4.402, 2.863, 6.314], [0.426, 1.409, 7.142], [0.493, 0.122, 14.745], [3.821, 6.833, 6.586], [3.861, 0.31, 5.544], [9.064, 8.829, 15.955], [3.958, 2.207, 17.516], [8.003, 7.577, 6.969], [0.567, 2.962, 7.534], [3.082, 6.84, 8.065], [1.732, 3.437, 10.168], [7.867, 2.301, 7.141], [8.279, 9.181, 9.166], [9.19, 0.723, 5.401], [6.716, 6.516, 8.917], [3.444, 5.372, 5.96], [4.472, 10.071, 8.593], [1.948, 3.514, 6.959], [10.409, 1.429, 12.742], [4.163, 0.021, 10.121], [2.856, 9.693, 6.19], [6.861, 6.554, 15.248], [8.886, 3.223, 11.564], [3.432, 5.769, 9.249], [1.272, 0.338, 17.334], [7.564, 4.056, 17.227], [8.104, 3.951, 9.161], [0.556, 2.949, 9.152], [3.469, 4.04, 6.909], [0.203, 6.038, 11.796], [7.447, 10.14, 6.936], [6.414, 4.447, 13.573], [5.751, 3.46, 12.513], [2.858, 0.965, 12.402], [10.101, 1.474, 14.355], [1.534, 10.428, 10.512], [3.98, 4.497, 8.414], [5.157, 0.792, 7.768], [2.234, 5.014, 10.073], [8.567, 1.236, 14.692], [2.895, 0.807, 10.797], [7.414, 4.981, 6.873], [7.986, 8.987, 10.765], [9.269, 8.084, 11.278], [7.721, 6.415, 19.516], [6.228, 4.307, 16.287], [7.785, 1.525, 19.28], [7.26, 4.737, 18.647], [5.86, 2.046, 19.832], [5.564, 0.551, 16.013], [9.223, 7.99, 19.939], [8.032, 10.222, 11.79], [4.461, 10.168, 18.272], [9.439, 0.225, 19.072], [2.34, 9.49, 23.611], [8.288, 7.166, 17.714], [2.338, 2.806, 22.086], [0.421, 4.313, 16.369], [5.837, 8.055, 22.091], [0.538, 6.942, 19.481], [4.088, 6.651, 21.605], [9.503, 2.616, 19.974], [9.339, 9.486, 23.616], [7.588, 9.173, 21.799], [2.337, 1.43, 23.558], [2.062, 5.423, 19.923], [5.841, 7.257, 19.855], [4.09, 0.14, 23.183], [4.209, 4.053, 16.816], [8.886, 6.901, 15.547], [2.338, 6.68, 23.561], [0.588, 9.173, 21.796], [0.591, 6.652, 21.604], [4.388, 6.839, 15.024], [0.588, 3.923, 21.793], [5.838, 2.807, 22.086], [7.589, 0.139, 23.184], [2.336, 4.238, 23.612], [7.587, 6.653, 21.605], [0.522, 5.509, 17.988], [4.087, 1.402, 21.602], [7.589, 5.39, 23.184], [0.591, 1.401, 21.6], [9.338, 2.806, 22.085], [7.835, 2.503, 17.586], [5.84, 4.234, 23.615], [4.438, 4.726, 18.63], [4.088, 5.39, 23.186], [7.59, 1.402, 21.601], [9.029, 9.025, 17.922], [0.589, 5.389, 23.183], [9.339, 6.677, 23.558], [0.701, 1.196, 19.156], [4.089, 3.924, 21.798], [0.517, 8.444, 18.105], [9.338, 8.056, 22.09], [2.333, 7.967, 19.979], [4.092, 9.176, 21.794], [9.338, 1.426, 23.554], [8.908, 6.888, 13.563], [2.34, 8.056, 22.088], [3.916, 6.391, 19.475], [0.589, 0.14, 23.182], [1.648, 8.373, 13.226], [2.524, 9.051, 18.141], [2.204, 2.635, 19.931], [5.838, 9.484, 23.62], [2.885, 1.006, 15.321], [9.339, 4.236, 23.613], [2.364, 0.111, 19.585], [3.95, 1.449, 19.392], [8.787, 4.714, 16.337], [0.567, 4.132, 19.535], [5.84, 1.424, 23.553], [7.589, 3.924, 21.796], [5.836, 6.675, 23.561], [4.14, 3.626, 12.39], [6.48, 5.053, 14.894], [1.225, 5.079, 12.198], [4.276, 1.502, 15.948], [6.907, 0.26, 13.706], [10.191, 2.707, 11.902], [9.571, 5.427, 19.981], [0.606, 9.701, 12.242], [2.145, 5.175, 13.403], [3.389, 7.3, 17.8], [2.436, 4.579, 16.029], [5.792, 8.494, 16.674], [0.547, 2.885, 17.902], [6.531, 8.234, 10.895], [2.279, 6.85, 14.762], [2.771, 2.856, 13.73], [4.398, 2.875, 15.096], [7.142, 10.245, 18.136], [2.331, 9.01, 16.006], [6.027, 8.837, 14.088]]}, "structure_after_r2SCAN": {"cell_angstrom": [10.5, 10.5, 29.0], "elements": "Si Si O O O Si O Si Si O O Si O O Si O O O O O O Si O O Si Si Si Si O O O Si O O O O Si O Si O O O O O Si O O O Si O O Si O Si O O Si O O O Si O Si O O O O O Si O Si O Hf O Hf O O O O O O O O O Hf Hf Hf Hf O O O O O O O Hf Hf Hf O O O O O Hf Hf O O O O Hf O Hf O O O Hf O Hf Hf O Hf O O Hf O O O O Hf Hf Hf O Hf O O O O O Hf O Hf O O O O Be Be Be Ce Be O Ce O O O O O O Ce Ce O O O O", "tags": "11010011101110000100101101000010011000100000001101111100010111110011101111111111112121212122211211222122222122221212212212121221212111212111122211111111111111111111", "positions_angstrom": [[9.212, 6.504, 12.021], [5.71, 7.512, 9.695], [6.332, 1.3, 5.38], [0.318, 2.612, 14.875], [5.314, 8.679, 8.588], [4.929, 1.329, 6.234], [5.96, 1.695, 12.786], [7.873, 4.091, 10.75], [1.672, -0.209, 15.758], [9.841, 3.925, 7.107], [6.33, 3.672, 11.012], [5.691, 9.774, 17.204], [1.037, 3.398, 11.67], [1.359, 10.039, 5.627], [8.41, 9.022, 7.574], [3.289, 8.158, 5.807], [5.456, 6.79, 6.603], [8.096, 5.626, 11.255], [3.045, 9.826, 7.82], [9.927, 9.384, 7.145], [4.437, 6.607, 10.203], [8.284, 3.799, 7.569], [2.819, 2.219, 10.086], [0.219, 5.961, 15.428], [10.483, 0.13, 6.272], [5.678, 7.526, 15.156], [7.74, 1.018, 6.155], [6.879, 6.454, 7.298], [4.402, 2.863, 6.314], [0.426, 1.409, 7.142], [0.45, -0.064, 14.672], [3.821, 6.833, 6.586], [3.861, 0.31, 5.544], [9.035, 8.613, 15.967], [3.889, 1.958, 17.481], [8.003, 7.577, 6.969], [0.567, 2.962, 7.534], [3.082, 6.84, 8.065], [1.728, 3.401, 10.176], [7.867, 2.301, 7.141], [8.279, 9.181, 9.166], [9.19, 0.723, 5.401], [6.716, 6.516, 8.917], [3.444, 5.372, 5.96], [4.472, 10.071, 8.593], [1.948, 3.514, 6.959], [10.368, 1.292, 12.683], [4.148, -0.015, 10.127], [2.856, 9.693, 6.19], [6.817, 6.34, 15.202], [8.849, 3.13, 11.555], [3.421, 5.761, 9.25], [1.193, 0.118, 17.281], [7.503, 3.796, 17.19], [8.104, 3.951, 9.161], [0.556, 2.949, 9.152], [3.469, 4.04, 6.909], [0.176, 5.942, 11.836], [7.447, 10.14, 6.936], [6.38, 4.231, 13.57], [5.718, 3.297, 12.466], [2.756, 0.807, 12.375], [10.065, 1.299, 14.293], [1.5, 10.321, 10.45], [3.98, 4.497, 8.414], [5.157, 0.792, 7.768], [2.24, 4.973, 10.084], [8.539, 1.063, 14.651], [2.84, 0.724, 10.765], [7.414, 4.981, 6.873], [8.001, 8.926, 10.756], [9.272, 7.973, 11.219], [7.652, 6.139, 19.487], [6.158, 4.1, 16.276], [7.71, 1.273, 19.247], [7.216, 4.456, 18.624], [5.782, 1.77, 19.802], [5.51, 0.328, 15.983], [9.139, 7.719, 19.909], [8.084, 10.104, 11.845], [4.39, 9.921, 18.224], [9.364, -0.028, 19.049], [2.262, 9.188, 23.586], [8.218, 6.907, 17.68], [2.26, 2.504, 22.06], [0.362, 4.09, 16.36], [5.76, 7.752, 22.066], [0.466, 6.686, 19.461], [4.01, 6.349, 21.58], [9.434, 2.342, 19.941], [9.262, 9.184, 23.591], [7.51, 8.871, 21.773], [2.26, 1.127, 23.533], [1.993, 5.157, 19.892], [5.766, 6.974, 19.825], [4.012, -0.162, 23.158], [4.145, 3.815, 16.811], [8.832, 6.698, 15.539], [2.261, 6.378, 23.536], [0.51, 8.871, 21.77], [0.513, 6.35, 21.579], [4.334, 6.654, 14.939], [0.51, 3.621, 21.768], [5.76, 2.504, 22.06], [7.512, -0.163, 23.159], [2.258, 3.936, 23.587], [7.509, 6.351, 21.58], [0.443, 5.278, 17.971], [4.009, 1.1, 21.576], [7.511, 5.087, 23.159], [0.513, 1.099, 21.575], [9.261, 2.503, 22.06], [7.742, 2.232, 17.535], [5.762, 3.932, 23.589], [4.375, 4.45, 18.631], [4.01, 5.088, 23.161], [7.512, 1.099, 21.576], [8.952, 8.775, 17.929], [0.511, 5.087, 23.158], [9.261, 6.374, 23.533], [0.621, 0.939, 19.115], [4.011, 3.622, 21.772], [0.448, 8.21, 18.102], [9.261, 7.753, 22.064], [2.27, 7.698, 19.946], [4.014, 8.874, 21.769], [9.261, 1.123, 23.529], [8.875, 6.864, 13.552], [2.262, 7.754, 22.063], [3.846, 6.127, 19.446], [0.511, -0.162, 23.156], [1.646, 8.236, 13.191], [2.448, 8.79, 18.114], [2.124, 2.358, 19.898], [5.76, 9.182, 23.594], [2.843, 0.763, 15.28], [9.261, 3.934, 23.587], [2.278, -0.155, 19.54], [3.872, 1.186, 19.362], [8.726, 4.454, 16.299], [0.489, 3.877, 19.519], [5.762, 1.122, 23.528], [7.511, 3.622, 21.77], [5.758, 6.373, 23.535], [4.101, 3.447, 12.368], [6.43, 4.84, 14.892], [1.153, 4.935, 12.24], [4.209, 1.276, 15.933], [6.831, 0.098, 13.712], [10.154, 2.585, 11.856], [9.494, 5.163, 19.962], [0.605, 9.567, 12.195], [2.096, 4.981, 13.425], [3.331, 7.045, 17.757], [2.382, 4.358, 16.023], [5.736, 8.27, 16.612], [0.468, 2.66, 17.863], [6.534, 8.207, 10.894], [2.209, 6.667, 14.752], [2.731, 2.689, 13.723], [4.35, 2.655, 15.08], [7.066, 9.998, 18.108], [2.226, 8.774, 15.965], [6.009, 8.631, 14.03]]}, "run_times": ["melt and quench of 2 cells with the learned potential PET-MAD, 64 runs (164 atoms): 2,115 to 5,025 s each on 4 vCPUs (AMD EPYC, Intel Xeon).", "r²SCAN relaxation, 128 runs (164 atoms): 393 to 2,494 s each on 16 vCPUs (AMD EPYC, Intel Xeon).", "HSE06 single point, 4 runs (164 atoms): 397 to 763 s each on 16 vCPUs (AMD EPYC)."]}